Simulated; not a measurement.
{"formula": "Sr2MnTeO6", "space_group": "P2_1/c", "property": "relaxed structure and formation energy", "method": {"name": "r²SCAN+U (U = 1.7 eV on Mn)", "program": "dft", "known_error": "On oxides and halides with a U in our tests, it missed measured formation enthalpies by 0.03 eV per atom and volumes by 1% on average. Its competing phases and elements may have used any of our builds. Put on one zero, their energies agreed within 0.13 meV per atom in nine of ten, but about one magnetic run in fifty ended in another state."}, "notes": ["A learned potential took the relaxation's first steps, and DFT finished it. No distortion of lower symmetry was looked for, except any that an order of spins or orbitals brings, so the crystal may be unstable against one.", "The values with spin–orbit coupling rest on a further run, with no atom moved and the spins started along c. All the others leave it out.", "The hull is built from a list of measured and predicted phases of these elements, in the same method. Most of those were relaxed by a learned potential and then loosely by DFT, which in a few left the potential's cell as it was.", "The energies of the metals with a U, and of O₂, F₂ and Cl₂, each have a shift that is fitted to measured formation enthalpies.", "A label such as O1 counts that element's sites, in the structure's order.", "The formation energy is relative to fcc Sr (ferromagnetic in r²SCAN, unlike the real metal; the moments lower that metal by about 8 meV per Sr atom), Mn's fitted energy, trigonal Te and O₂'s fitted energy.", "Our list of phases has no other structure of this formula, so none was compared.", "The relaxed crystal is itself among the listed phases, one from the Materials Project.", "In our tests on oxides of divalent Mn or Ni, the gap in r²SCAN with a U was mostly too narrow, by up to 1.8 eV.", "r²SCAN+U can choose the wrong magnetic order, or give one to a crystal that really has none."], "structure": {"cell": {"a": 5.704, "b": 5.691, "c": 9.842, "beta": 125.31}, "sites": [["Sr", "4e", 0.2541, 0.0224, 0.75], ["Mn", "2a", 0, 0, 0], ["Te", "2d", 0.5, 0, 0.5], ["O", "4e", 0.2035, 0.0099, 0.2633], ["O", "4e", 0.2678, 0.71, 0.0309], ["O", "4e", 0.3247, 0.2347, 0.0319]], "relaxed_in": "r²SCAN+U (U = 1.7 eV on Mn)", "before_relaxation": {"source": "a calculated one from the Materials Project", "space_group": "P2_1/c", "cell": {"a": 5.764, "b": 5.774, "c": 9.963, "beta": 125.22}, "sites": [["Sr", "4e", 0.2554, 0.0277, 0.7497], ["Mn", "2a", 0, 0, 0], ["Te", "2d", 0.5, 0, 0.5], ["O", "4e", 0.1981, 0.014, 0.2637], ["O", "4e", 0.2674, 0.7072, 0.0334], ["O", "4e", 0.3315, 0.2324, 0.0357]]}}, "values": {"formation_energy_eV_per_atom": -2.419, "energy_above_hull_meV_per_atom": 0, "band_gap_eV": 1.78, "gap_is_direct": true, "least_direct_gap_eV": 1.78, "density_g_per_cm3": 5.78, "volume_Å3_per_atom": 13.04, "magnetic_order": "antiferromagnetic", "kind_of_order_is_decided_in_this_method": true, "net_moment_μB_per_formula_unit": 0.0, "formation_energy_with_spin_orbit_eV_per_atom": -2.412, "band_gap_with_spin_orbit_eV": 1.79, "dimensions_of_bonding": 3, "is_polar": false, "nearest_neighbours_Å": {"Te–O": 1.93, "Mn–O": 2.14, "Sr–O": 2.54}, "neighbours": {"Sr": "12 O at 2.54 to 3.27 Å [distorted SrO₁₂ cuboctahedron]", "Mn": "6 O (2 at 2.14 and 4 at 2.15 Å) [MnO₆ octahedron]", "Te": "6 O at 1.93 Å [TeO₆ octahedron]", "O1": "1 Te at 1.93 Å, 1 Mn at 2.14 Å (Te–O–Mn 160°) and 4 Sr (2 at 2.54 to 2.69 and 2 at 3.05 to 3.18 Å)", "O2": "1 Te at 1.93 Å, 1 Mn at 2.15 Å (Te–O–Mn 161°) and 3 Sr (1 at 2.57, 1 at 2.76 and 1 at 2.85 Å)", "O3": "1 Te at 1.93 Å, 1 Mn at 2.15 Å (Te–O–Mn 160°) and 3 Sr (1 at 2.56, 1 at 2.77 and 1 at 2.83 Å)"}, "shortest_distances_of_other_pairs_Å": {"Sr–Mn": 3.38, "Sr–Te": 3.38, "Sr–Sr": 4.0}, "lowest_mixture_of_other_formulas": [{"formula": "Sr3TeO6", "space_group": "P-1", "share_of_atoms": 0.5, "formation_energy_eV_per_atom": -2.647, "structure_is_from": "the Materials Project"}, {"formula": "Mn3O4", "space_group": "I4_1/amd", "share_of_atoms": 0.21, "formation_energy_eV_per_atom": -2.061}, {"formula": "SrTeO3", "space_group": "P2_1/c", "share_of_atoms": 0.2, "formation_energy_eV_per_atom": -2.195, "structure_is_from": "the Materials Project"}, {"formula": "SrMnTeO6", "space_group": "P312", "share_of_atoms": 0.09, "formation_energy_eV_per_atom": -2.058, "structure_is_from": "Alexandria"}], "energy_above_that_mixture_meV_per_atom": -39}, "notes_on_the_results": {"notes": ["Through its 12 O, Sr shares faces with 6 Sr, 4 Mn and 4 Te, and corners with 12 Sr. Through its 6 O, Mn shares faces with 8 Sr, and corners with 6 Te. Through its 6 O, Te shares faces with 8 Sr, and corners with 6 Mn.", "Occupations of the d shells' natural orbitals, out of 1 for each spin, with U = 1.7 eV on Mn: Mn, majority 1.00 × 3, 0.97 × 2 and minority 0.09 × 2, 0.04 × 3.", "The band gap is direct, at Γ."]}, "run_times": {"relaxation_and_ground_state": ["The learned potential PET-OMat, first guess at the structure, which DFT may not use (20 atoms): 7 s on 4 vCPUs (AMD EPYC).", "r²SCAN+U single point (20 atoms, 36 k-points, spin-polarised): 3 s on one H100 GPU.", "r²SCAN+U single point, 8 runs (spin-polarised): from 9 s (20 atoms, 36 k-points, light settings) to 17 s (20 atoms, 150 k-points) on 16 vCPUs, summing to 1.7 min.", "r²SCAN+U single point, 4 runs (20 atoms, spin-polarised): from 15 s (36 k-points, light settings) to 54 s (150 k-points) on 4 vCPUs (AMD EPYC), summing to 1.7 min.", "r²SCAN+U relaxation, 2 runs (20 atoms, 36 k-points, spin-polarised, 5 steps): 10 to 14 s each on 16 vCPUs.", "r²SCAN+U single point with band energies (20 atoms, 150 k-points, bands at 146 k-points, spin-polarised): 23 s on 16 vCPUs (AMD EPYC).", "r²SCAN+U single point with band energies, 2 runs (20 atoms, spin-polarised): 34 s (24 k-points, bands at 13 k-points) and 97 s (150 k-points, bands at 7 k-points) on 4 vCPUs (Intel Xeon).", "r²SCAN+U+SOC single point with band energies (20 atoms, 24 k-points, bands at 13 k-points): 14 s on 16 vCPUs (AMD EPYC).", "Together these used 59 vCPU-minutes and 3 s of an H100."]}}